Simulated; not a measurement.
{"material": "Sr₀.₅Ca₀.₅SnO₃/YScO₃ on KTaO₃(001)", "family": "junctions of perovskite oxides", "design": {"substrate": "KTaO3", "face": "001", "first": "Sr0.5Ca0.5SnO3", "second": "YScO3"}, "junction": "Sr₀.₅Ca₀.₅SnO₃/YScO₃ on KTaO₃(001)", "structure": "perovskite", "substrate": "KTaO₃", "face": "(001)", "method": {"program": "dft", "version": "0.2.0 for most permittivities and relaxations of superlattices", "settings": "PAW at 520 eV. Each layer is relaxed in r²SCAN as a strained bulk crystal. Its band edges are those of a dielectric-dependent hybrid, which is PBE0 with its share of exact exchange set once to the inverse of the layer's electronic permittivity in r²SCAN. r²SCAN adds the shifts from a finer k-mesh and from spin–orbit coupling. The potentials at the atoms of an r²SCAN superlattice line up the two layers, whose middles are held while the interfaces relax, and the barriers are the mean of its two interfaces'."}, "check_against_measurements": {"summary": "The barrier for holes was compared with five measured junctions (Schafranek et al., 2011; Treske et al., 2015; Baniecki et al., 2017; Kim et al., 2019; Hoffmann et al., 2026), which are too few for a verdict. Two of the five are photoemission values that their authors think 0.3 and 0.4 eV too small, and two more junctions were left out since laboratories disagree. Its mean error was 0.58 eV in a value, more than the measured values' mean size of 0.34 eV, and 0.43 eV in a change between two junctions, which beats predicting no change (0.73 eV) only through one of the five. Two barriers calculated as 1.1 eV were measured as 0.16 and 0.30 eV, and one calculated as −0.54 eV as 0.15 eV. HSE06, which hadn't been chosen beforehand, did better on the same five, with 0.37 eV in a value and 0.16 eV in a change. The barrier for electrons did worse than predicting no change, with a mean error of 1.2 eV on six junctions, whose values were derived from valence offsets and gaps, or from tunnelling fits that their authors call underestimates (Kim et al., 2017 and 2019; Cho et al., 2021). Alloys and the gaps are unchecked.", "properties": {"barrier for holes": {"bar": "missed, with too few cases, an error in a change of 0.43 eV, against a bar of 0.35 and 0.73 for predicting no change, and an error in a value of 0.58 eV, against a bar of 0.17", "least_change_taken_as_resolved": "0.75 eV"}}, "failed": {"barrier for electrons": "an error in a change of 0.83 eV, against a bar of 0.13 and 0.27 for predicting no change"}}, "warnings": "An alloy is one small ordered cell, the interfaces are undoped, and the atoms don't vibrate. Whether a layer could be grown, or would relax its strain, separate or take another structure, is untested. Each bulk layer keeps a centre of inversion, so a ferroelectric is calculated unpolarised. The superlattice's free planes can polarise. In five junctions with a titanate, barring their moves in the plane changed the r²SCAN line-up by up to 0.05 eV. Relaxed in the DFT code's r²SCAN, eleven alloys' lattice constants lay from 0.1% below to 0.8% above the interpolated ones, so an alloy's strains can be out by that much. Two B cations in equal amounts are in rock-salt order, whose gap may be far from a random alloy's. The layers share an AO plane at one interface and a BO₂ plane at the other, and the barriers are the mean of the two. Those planes leave no charge even where the cations' valences differ, so any electron gas is left out.", "definitions": "The barrier for electrons is the second layer's conduction edge less the first's, and that for holes is the first's valence edge less the second's. Of the four methods, the last is the result, and the only one that the check against measurements speaks of. The substrate only sets the lattice in the plane. Strain is positive under tension, against a lattice that in an alloy is interpolated linearly between calculated ones.", "barriers_from_the_first_layer_into_the_second_eV": {"r²SCAN": {"electrons": 2.353, "holes": -0.578}, "HSE06": {"electrons": 2.777, "holes": -0.696}, "dielectric-dependent hybrid": {"electrons": 2.716, "holes": -0.85}, "that hybrid with spin–orbit coupling": {"electrons": 2.712, "holes": -0.852}}, "calculated_alignment": "staggered (type II)", "layers": [{"material": "Sr₀.₅Ca₀.₅SnO₃", "is_an_ordered_model_of_an_alloy": true, "strains_along_the_cell_vectors_in_the_plane_percent": [-0.27, -0.27], "principal_strains_in_the_plane_percent": [-0.27, -0.27], "strain_along_the_growth_percent": 0.36, "mean_bonds_A": {"Sn–O": 2.061}, "mean_B_O_B_angles_degrees": {"in the plane": 151.9, "across the plane": 152.1}, "electronic_permittivity_r2scan": 3.95, "share_of_exact_exchange": 0.253, "orbitals_of_the_edges_r2scan": {"valence": {"O 2p": 0.99, "Sr 4p": 0.006}, "conduction": {"O 2s": 0.241, "O 2p": 0.22, "Sn 5s": 0.413, "Sr 5s": 0.06, "Ca 4s": 0.057}}, "gap_eV": {"r²SCAN": 2.975, "HSE06": 3.909, "dielectric-dependent hybrid": 4.666, "that hybrid with spin–orbit coupling": 4.67}, "structure_before_relaxing_A": {"symbols": ["O", "O", "O", "O", "O", "O", "O", "O", "O", "O", "O", "O", "Sn", "Sn", "Sn", "Sn", "Sr", "Ca", "Sr", "Ca"], "cell": [[5.643, 0.0, 0.0], [0.0, 5.643, 0.0], [0.0, 0.0, 8.013754]], "positions": [[1.269675, 1.551825, -0.200359], [4.091175, 1.269675, 0.200359], [1.551825, 4.373325, -0.200359], [4.373325, 4.091175, 0.200359], [0.282128, 0.0, 2.003438], [2.539372, 2.8215, 2.003438], [1.269675, 1.551825, 4.207236], [4.091175, 1.269675, 3.806518], [1.551825, 4.373325, 4.207236], [4.373325, 4.091175, 3.806518], [-0.282128, 0.0, 6.010315], [3.103628, 2.8215, 6.010315], [0.0, 0.0, 0.0], [2.8215, 2.8215, 0.0], [0.0, 0.0, 4.006877], [2.8215, 2.8215, 4.006877], [2.8215, 0.0, 2.003438], [0.0, 2.8215, 2.003438], [2.8215, 0.0, 6.010315], [0.0, 2.8215, 6.010315]]}, "structure_after_relaxing_A": {"symbols": ["O", "O", "O", "O", "O", "O", "O", "O", "O", "O", "O", "O", "Sn", "Sn", "Sn", "Sn", "Sr", "Ca", "Sr", "Ca"], "cell": [[5.643, 0.0, 0.0], [0.0, 5.643, 0.0], [0.0, 0.0, 8.029565]], "positions": [[1.143798, 1.674019, 7.623463], [3.988291, 1.172974, 0.289805], [1.654709, 4.470026, 7.73976], [4.499202, 3.968981, 0.406102], [0.410012, 0.237996, 2.007391], [2.300947, 2.860775, 2.007391], [1.143798, 1.674019, 4.420885], [3.988291, 1.172974, 3.724978], [1.654709, 4.470026, 4.304587], [4.499202, 3.968981, 3.60868], [5.232988, -0.237996, 6.022174], [3.342053, 2.782225, 6.022174], [0.0, 0.0, -0.0], [2.8215, 2.8215, 0.0], [0.0, 0.0, 4.014783], [2.8215, 2.8215, 4.014783], [2.85782, -0.201805, 2.007391], [-0.04441, 2.595499, 2.007391], [2.78518, 0.201805, 6.022174], [0.04441, 3.047501, 6.022174]]}}, {"material": "YScO₃", "is_an_ordered_model_of_an_alloy": false, "strains_along_the_cell_vectors_in_the_plane_percent": [1.24, 1.24], "principal_strains_in_the_plane_percent": [1.24, 1.24], "strain_along_the_growth_percent": -0.86, "mean_bonds_A": {"Sc–O": 2.11}, "mean_B_O_B_angles_degrees": {"in the plane": 141.9, "across the plane": 135.8}, "electronic_permittivity_r2scan": 4.36, "share_of_exact_exchange": 0.229, "orbitals_of_the_edges_r2scan": {"valence": {"O 2p": 0.988, "Y 4d": 0.007}, "conduction": {"O 2p": 0.058, "Sc 3d": 0.815, "Y 4d": 0.127}}, "gap_eV": {"r²SCAN": 4.75, "HSE06": 5.99, "dielectric-dependent hybrid": 6.531, "that hybrid with spin–orbit coupling": 6.529}, "structure_before_relaxing_A": {"symbols": ["O", "O", "O", "O", "O", "O", "O", "O", "O", "O", "O", "O", "Sc", "Sc", "Sc", "Sc", "Y", "Y", "Y", "Y"], "cell": [[5.643, 0.0, 0.0], [0.0, 5.643, 0.0], [0.0, 0.0, 7.825024]], "positions": [[1.269675, 1.551825, -0.195621], [4.091175, 1.269675, 0.195621], [1.551825, 4.373325, -0.195621], [4.373325, 4.091175, 0.195621], [0.282156, 0.0, 1.956256], [2.539344, 2.8215, 1.956256], [1.269675, 1.551825, 4.108133], [4.091175, 1.269675, 3.716891], [1.551825, 4.373325, 4.108133], [4.373325, 4.091175, 3.716891], [-0.282156, 0.0, 5.868768], [3.103656, 2.8215, 5.868768], [0.0, 0.0, 0.0], [2.8215, 2.8215, 0.0], [0.0, 0.0, 3.912512], [2.8215, 2.8215, 3.912512], [2.8215, 0.0, 1.956256], [0.0, 2.8215, 1.956256], [2.8215, 0.0, 5.868768], [0.0, 2.8215, 5.868768]]}, "structure_after_relaxing_A": {"symbols": ["O", "O", "O", "O", "O", "O", "O", "O", "O", "O", "O", "O", "Sc", "Sc", "Sc", "Sc", "Y", "Y", "Y", "Y"], "cell": [[5.643, 0.0, 0.0], [0.0, 5.643, 0.0], [0.0, 0.0, 7.814921]], "positions": [[1.086012, 1.742272, 7.306112], [3.907512, 1.079228, 0.508809], [1.735488, 4.563772, 7.306112], [4.556988, 3.900728, 0.508809], [0.724541, 0.324503, 1.95373], [2.096959, 3.146003, 1.95373], [1.086012, 1.742272, 4.41627], [3.907512, 1.079228, 3.398651], [1.735488, 4.563772, 4.41627], [4.556988, 3.900728, 3.398651], [4.918459, -0.324503, 5.861191], [3.546041, 2.496997, 5.861191], [-0.0, 0.0, -0.0], [2.8215, 2.8215, -0.0], [0.0, 0.0, 3.907461], [2.8215, 2.8215, 3.907461], [2.890816, -0.313159, 1.95373], [-0.069316, 2.508341, 1.95373], [2.752184, 0.313159, 5.861191], [0.069316, 3.134659, 5.861191]]}}], "superlattice": {"thicknesses_A": {"Sr₀.₅Ca₀.₅SnO₃": 22.1, "YScO₃": 25.4}, "atoms_held": [1, 3, 6, 8, 11, 14, 17, 20, 23, 26, 29, 31, 34, 36, 39, 42, 45, 48, 51, 53, 56, 59, 63, 66, 70, 73, 76, 79, 82, 85, 89, 92, 95, 98, 102, 105, 108, 111, 115, 118], "structure_before_relaxing_A": {"symbols": ["O", "O", "O", "O", "O", "O", "O", "O", "O", "O", "O", "O", "O", "O", "O", "O", "O", "O", "O", "O", "O", "O", "O", "O", "O", "O", "O", "O", "O", "O", "O", "O", "O", "Sn", "Sn", "Sn", "Sn", "Sn", "Sn", "Sn", "Sn", "Sn", "Sn", "Sn", "Sr", "Sr", "Sr", "Ca", "Ca", "Ca", "Sr", "Sr", "Ca", "Ca", "Ca", "O", "O", "O", "O", "O", "O", "O", "O", "O", "O", "O", "O", "O", "O", "O", "O", "O", "O", "O", "O", "O", "O", "O", "O", "O", "O", "O", "O", "O", "O", "O", "O", "O", "O", "O", "O", "O", "O", "O", "Sc", "Sc", "Sc", "Sc", "Sc", "Sc", "Sc", "Sc", "Sc", "Sc", "Sc", "Sc", "Sc", "Y", "Y", "Y", "Y", "Y", "Y", "Y", "Y", "Y", "Y", "Y", "Y", "Y"], "cell": [[5.643, 0.0, 0.0], [0.0, 5.643, 0.0], [0.0, 0.0, 47.479797]], "positions": [[1.143798, 1.674019, 47.073695], [1.143798, 1.674019, 7.623463], [1.143798, 1.674019, 15.653028], [3.988291, 1.172974, 8.31937], [3.988291, 1.172974, 16.348935], [1.654709, 4.470026, 47.189992], [1.654709, 4.470026, 7.73976], [1.654709, 4.470026, 15.769325], [4.499202, 3.968981, 8.435667], [4.499202, 3.968981, 16.465232], [0.410012, 0.237996, 2.007391], [0.410012, 0.237996, 10.036956], [0.410012, 0.237996, 18.066521], [2.300947, 2.860775, 2.007391], [2.300947, 2.860775, 10.036956], [2.300947, 2.860775, 18.066521], [1.143798, 1.674019, 4.420885], [1.143798, 1.674019, 12.45045], [1.143798, 1.674019, 20.480015], [3.988291, 1.172974, 3.724978], [3.988291, 1.172974, 11.754543], [3.988291, 1.172974, 19.784108], [1.654709, 4.470026, 4.304587], [1.654709, 4.470026, 12.334152], [1.654709, 4.470026, 20.363717], [4.499202, 3.968981, 3.60868], [4.499202, 3.968981, 11.638245], [4.499202, 3.968981, 19.66781], [5.232988, 5.405004, 6.022174], [5.232988, 5.405004, 14.051739], [3.342053, 2.782225, 6.022174], [3.342053, 2.782225, 14.051739], [3.342053, 2.782225, 22.081304], [-0.0, -0.0, -0.0], [-0.0, -0.0, 8.029565], [-0.0, -0.0, 16.05913], [2.8215, 2.8215, 8.029565], [2.8215, 2.8215, 16.05913], [-0.0, -0.0, 4.014783], [-0.0, -0.0, 12.044348], [-0.0, -0.0, 20.073913], [2.8215, 2.8215, 4.014783], [2.8215, 2.8215, 12.044348], [2.8215, 2.8215, 20.073913], [2.85782, 5.441195, 2.007391], [2.85782, 5.441195, 10.036956], [2.85782, 5.441195, 18.066521], [5.59859, 2.595499, 2.007391], [5.59859, 2.595499, 10.036956], [5.59859, 2.595499, 18.066521], [2.78518, 0.201805, 6.022174], [2.78518, 0.201805, 14.051739], [0.04441, 3.047501, 6.022174], [0.04441, 3.047501, 14.051739], [0.04441, 3.047501, 22.081304], [1.086012, 1.742272, 23.526225], [1.086012, 1.742272, 31.341146], [1.086012, 1.742272, 39.156067], [3.907512, 1.079228, 24.543843], [3.907512, 1.079228, 32.358764], [3.907512, 1.079228, 40.173685], [3.907512, 1.079228, 0.508809], [1.735488, 4.563772, 23.526225], [1.735488, 4.563772, 31.341146], [1.735488, 4.563772, 39.156067], [4.556988, 3.900728, 24.543843], [4.556988, 3.900728, 32.358764], [4.556988, 3.900728, 40.173685], [4.556988, 3.900728, 0.508809], [0.724541, 0.324503, 25.988764], [0.724541, 0.324503, 33.803685], [0.724541, 0.324503, 41.618606], [2.096959, 3.146003, 25.988764], [2.096959, 3.146003, 33.803685], [2.096959, 3.146003, 41.618606], [1.086012, 1.742272, 28.451304], [1.086012, 1.742272, 36.266225], [1.086012, 1.742272, 44.081146], [3.907512, 1.079228, 27.433685], [3.907512, 1.079228, 35.248606], [3.907512, 1.079228, 43.063527], [1.735488, 4.563772, 28.451304], [1.735488, 4.563772, 36.266225], [1.735488, 4.563772, 44.081146], [4.556988, 3.900728, 27.433685], [4.556988, 3.900728, 35.248606], [4.556988, 3.900728, 43.063527], [4.918459, 5.318497, 22.081304], [4.918459, 5.318497, 29.896225], [4.918459, 5.318497, 37.711146], [4.918459, 5.318497, 45.526067], [3.546041, 2.496997, 29.896225], [3.546041, 2.496997, 37.711146], [3.546041, 2.496997, 45.526067], [-0.0, -0.0, 24.035034], [-0.0, -0.0, 31.849955], [-0.0, -0.0, 39.664876], [2.8215, 2.8215, 24.035034], [2.8215, 2.8215, 31.849955], [2.8215, 2.8215, 39.664876], [2.8215, 2.8215, -0.0], [-0.0, -0.0, 27.942495], [-0.0, -0.0, 35.757416], [-0.0, -0.0, 43.572337], [2.8215, 2.8215, 27.942495], [2.8215, 2.8215, 35.757416], [2.8215, 2.8215, 43.572337], [2.890816, 5.329841, 25.988764], [2.890816, 5.329841, 33.803685], [2.890816, 5.329841, 41.618606], [5.573684, 2.508341, 25.988764], [5.573684, 2.508341, 33.803685], [5.573684, 2.508341, 41.618606], [2.752184, 0.313159, 22.081304], [2.752184, 0.313159, 29.896225], [2.752184, 0.313159, 37.711146], [2.752184, 0.313159, 45.526067], [0.069316, 3.134659, 29.896225], [0.069316, 3.134659, 37.711146], [0.069316, 3.134659, 45.526067]]}, "structure_after_relaxing_A": {"symbols": ["O", "O", "O", "O", "O", "O", "O", "O", "O", "O", "O", "O", "O", "O", "O", "O", "O", "O", "O", "O", "O", "O", "O", "O", "O", "O", "O", "O", "O", "O", "O", "O", "O", "Sn", "Sn", "Sn", "Sn", "Sn", "Sn", "Sn", "Sn", "Sn", "Sn", "Sn", "Sr", "Sr", "Sr", "Ca", "Ca", "Ca", "Sr", "Sr", "Ca", "Ca", "Ca", "O", "O", "O", "O", "O", "O", "O", "O", "O", "O", "O", "O", "O", "O", "O", "O", "O", "O", "O", "O", "O", "O", "O", "O", "O", "O", "O", "O", "O", "O", "O", "O", "O", "O", "O", "O", "O", "O", "O", "Sc", "Sc", "Sc", "Sc", "Sc", "Sc", "Sc", "Sc", "Sc", "Sc", "Sc", "Sc", "Sc", "Y", "Y", "Y", "Y", "Y", "Y", "Y", "Y", "Y", "Y", "Y", "Y", "Y"], "cell": [[5.643, 0.0, 0.0], [0.0, 5.643, 0.0], [0.0, 0.0, 47.479797]], "positions": [[1.148409, 1.602737, 46.960186], [1.143798, 1.674019, 7.623463], [1.144326, 1.67211, 15.669999], [3.988291, 1.172974, 8.31937], [4.001934, 1.183673, 16.366101], [1.67228, 4.483501, 46.989919], [1.654709, 4.470026, 7.73976], [1.651335, 4.460856, 15.754087], [4.499202, 3.968981, 8.435667], [4.493361, 3.970309, 16.453156], [0.422622, 0.234262, 2.002455], [0.410012, 0.237996, 10.036956], [0.452245, 0.215807, 18.074606], [2.325986, 2.879412, 2.024081], [2.300947, 2.860775, 10.036956], [2.275777, 2.899891, 18.091993], [1.132378, 1.673604, 4.421458], [1.143798, 1.674019, 12.45045], [1.244052, 1.597444, 20.565401], [3.989186, 1.165824, 3.726007], [3.988291, 1.172974, 11.754543], [4.025727, 1.178201, 19.688761], [1.643508, 4.46453, 4.328931], [1.654709, 4.470026, 12.334152], [1.756444, 4.532926, 20.525011], [4.502598, 3.969931, 3.627298], [4.499202, 3.968981, 11.638245], [4.567872, 3.937123, 19.600267], [5.226649, 5.40643, 6.030215], [5.232988, 5.405004, 14.051739], [3.339951, 2.776675, 6.021974], [3.342053, 2.782225, 14.051739], [3.436214, 2.570104, 22.02152], [-0.024992, -0.032868, 0.003558], [0.0, 0.0, 8.029565], [0.006069, -0.010373, 16.06487], [2.8215, 2.8215, 8.029565], [2.817894, 2.822223, 16.065927], [-0.000912, -0.003221, 4.023904], [0.0, 0.0, 12.044348], [0.001389, -0.011766, 20.088223], [2.817942, 2.81836, 4.012764], [2.8215, 2.8215, 12.044348], [2.879073, 2.834623, 20.080825], [2.856753, 5.414213, 2.02114], [2.85782, 5.441195, 10.036956], [2.87253, 5.435362, 18.068904], [5.649469, 2.592893, 2.088253], [5.59859, 2.595499, 10.036956], [5.584664, 2.557975, 18.015798], [2.785194, 0.202618, 6.023908], [2.78518, 0.201805, 14.051739], [0.042641, 3.051029, 6.024645], [0.04441, 3.047501, 14.051739], [0.069816, 3.064791, 22.097817], [1.169438, 1.686628, 23.531388], [1.086012, 1.742272, 31.341146], [1.089618, 1.741536, 39.154441], [3.940033, 1.089995, 24.441696], [3.907512, 1.079228, 32.358764], [3.921556, 1.089135, 40.184266], [3.891017, 1.000162, 0.233743], [1.821819, 4.615624, 23.576859], [1.735488, 4.563772, 31.341146], [1.735398, 4.561973, 39.151239], [4.56229, 3.924933, 24.544041], [4.556988, 3.900728, 32.358764], [4.554154, 3.908646, 40.177335], [4.665548, 3.816352, 0.367377], [0.733386, 0.322553, 25.978493], [0.724541, 0.324503, 33.803685], [0.742737, 0.325099, 41.614932], [2.099936, 3.152864, 25.978795], [2.096959, 3.146003, 33.803685], [2.091859, 3.147511, 41.614794], [1.104108, 1.731202, 28.452161], [1.086012, 1.742272, 36.266225], [1.093982, 1.730913, 44.094581], [3.932367, 1.099762, 27.36802], [3.907512, 1.079228, 35.248606], [3.926512, 1.078099, 43.071607], [1.726077, 4.550036, 28.464089], [1.735488, 4.563772, 36.266225], [1.754911, 4.565271, 44.08278], [4.56458, 3.903613, 27.426047], [4.556988, 3.900728, 35.248606], [4.559012, 3.906733, 43.054691], [4.988054, 5.39277, 22.009939], [4.914695, 5.322987, 29.889341], [4.918459, 5.318497, 37.711146], [4.963628, 5.30787, 45.517966], [3.551425, 2.491838, 29.888353], [3.546041, 2.496997, 37.711146], [3.524856, 2.524961, 45.50289], [0.05401, -0.013398, 24.024115], [0.0, 0.0, 31.849955], [0.007478, 0.000433, 39.661362], [2.811111, 2.841871, 24.030223], [2.8215, 2.8215, 31.849955], [2.820295, 2.823402, 39.66411], [2.894188, 2.795886, 0.02819], [0.007093, 0.000977, 27.929252], [0.0, 0.0, 35.757416], [0.031489, -0.015178, 43.551011], [2.829362, 2.82812, 27.931191], [2.8215, 2.8215, 35.757416], [2.81851, 2.823682, 43.566258], [2.914387, 5.340251, 25.923163], [2.890816, 5.329841, 33.803685], [2.913626, 5.327577, 41.623812], [5.572147, 2.509963, 25.972439], [5.573684, 2.508341, 33.803685], [5.56756, 2.504712, 41.61391], [2.767476, 0.353838, 22.143271], [2.743629, 0.31232, 29.894537], [2.752184, 0.313159, 37.711146], [2.759903, 0.328495, 45.539281], [0.077496, 3.137173, 29.882868], [0.069316, 3.134659, 37.711146], [0.065602, 3.092032, 45.559926]]}}, "run_times": ["r²SCAN relaxation of a strained layer in the DFT code, 4 runs (20 atoms): 49 to 103 s each on 16 vCPUs (AMD EPYC, Intel Xeon).", "r²SCAN bands and permittivity of a strained layer in the DFT code, 2 runs (20 atoms): 66 to 93 s each on 16 vCPUs (AMD EPYC, Intel Xeon).", "r²SCAN, HSE06, dielectric-dependent hybrid and spin–orbit levels of a strained layer in the DFT code, 2 runs (20 atoms): 105 to 216 s each on 16 vCPUs (AMD EPYC, Intel Xeon).", "r²SCAN relaxation of the superlattice (120 atoms): 230 s on 16 vCPUs (AMD EPYC)."]}